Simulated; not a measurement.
{"formula": "HfTe4Cl6", "space_group": "P-1", "property": "band gap under pressure", "method": {"name": "r²SCAN+rVV10, from cells of slightly less and more volume with the shape and atoms relaxed, at 0 K", "program": "dft", "known_error": "In our tests of r²SCAN on nine mostly stiff crystals without moments, the gap's dE/d ln V was on average 1.0 eV from the measured one and its dE/dP 7 meV per GPa, though a soft crystal's error per GPa can be many times that."}, "notes": ["Its molecules, chains or layers are only weakly bound to one another, so the modulus, and any slope per GPa, is rough.", "The slopes leave out spin–orbit coupling, which can change them."], "caution": "The crystal's structure or ground state is in some doubt; see the notes after the results.", "values": {"gap_slope_with_pressure_meV_per_GPa": -217, "gap_slope_with_log_volume_eV": 3.59, "least_direct_gap_slope_with_log_volume_eV": 3.59, "hydrostatic_bulk_modulus_GPa": 16.5}, "structure": {"cell": {"a": 6.672, "b": 6.707, "c": 8.035, "alpha": 73.62, "beta": 76.56, "gamma": 85.37}, "sites": [["Hf", "1a", 0, 0, 0], ["Te", "2i", 0.2731, 0.681, 0.451], ["Te", "2i", 0.4894, 0.5849, 0.7092], ["Cl", "2i", 0.122, 0.641, 0.1111], ["Cl", "2i", 0.211, 0.0178, 0.7001], ["Cl", "2i", 0.2814, 0.1317, 0.0803]], "relaxed_in": "r²SCAN+rVV10", "starting_structure": "a measured one from the Crystallography Open Database"}, "ground_state": {"method": "r²SCAN+rVV10", "program": "dft", "energy_above_hull_meV_per_atom": 6, "band_gap_eV": 1.08, "band_gap_with_spin_orbit_eV": 1.12, "magnetic_order": "none"}, "notes_on_the_results": {"notes": ["With 2% less and more volume (steps of 0.02 in ln V), and the shape and atoms relaxed, the pressure changes by +0.36 and −0.30 GPa, which is a bulk modulus of 16.5 GPa. Each 1% of volume changes a by 0.56%, b by 0.41% and c by 0.01%, and the angles too.", "The r²SCAN+rVV10 gap changes by −75 meV when squeezed and by +68 meV when stretched, so dE/d ln V is 3.59 eV and dE/dP is −217.2 meV per GPa.", "The gap stays direct, so the least direct gap has nearly the same slope.", "The remaining notes are on the crystal's structure and ground state.", "In our tests on crystals of molecules, so narrow a gap in r²SCAN+rVV10 was typically 25 to 40% narrower than HSE06's."]}, "run_times": {"this_property": ["r²SCAN+rVV10 relaxation in a fixed cell, 11 runs (11 atoms, 120 k-points): from 10 s (1 step) to 57 s (6 steps) on 16 vCPUs (Intel Xeon), summing to 5.4 min.", "r²SCAN+rVV10 single point with band energies, 3 runs (11 atoms, 36 k-points): from 7 s to 10 s (both of those: bands at 75 k-points) on 16 vCPUs (Intel Xeon), summing to 26 s.", "Together these used 93 vCPU-minutes."]}}